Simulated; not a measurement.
{"title": "GeH₄(g) → GeH₃* + H*, at neighbouring atoms of two dimers in one row (bare Si and bare Si) on otherwise H-covered Si(001)-2×1", "sort": "dissociative adsorption", "process": "epitaxy on Si from the vapour, or its doping, pretreatment or contamination", "equation": "GeH₄(g) → GeH₃* + H*", "surface": "H-covered Si(001)-2×1: rows of dimers, eight to a cell. Each dangling bond bears H, except at the reacting site. The site is neighbouring atoms of two dimers in one row (Si and Si), which are bare. What it costs to uncover a site isn't counted. In the equation, * marks a group on the surface.", "molecules": ["germane"], "series": [{"series": "dissociative adsorption, as the cover of the other sites changes (reaction: GeH₄(g) → GeH₃* + H*; crystal: Si; face: (001)-2×1; at neighbouring atoms of two dimers in one row (bare Si and bare Si))", "what_changes": "the cover of the other sites", "here": "H"}, {"series": "dissociative adsorption, as the site changes (reaction: GeH₄(g) → GeH₃* + H*; crystal: Si; face: (001)-2×1; cover of the other sites: H)", "what_changes": "the site", "here": "at neighbouring atoms of two dimers in one row (bare Si and bare Si)"}, {"series": "dissociative adsorption, as the reaction changes (crystal: Si; face: (001)-2×1; cover of the other sites: H; at neighbouring atoms of two dimers in one row (bare Si and bare Si))", "what_changes": "the reaction", "here": "GeH₄(g) → GeH₃* + H*"}], "method": {"slab": "The slab has 7 atomic layers, and was built at the bulk's r²SCAN+rVV10 lattice constants. Its lowest two layers are held, as is the underside's ending of H. The top's reconstruction and cover were chosen, and weren't tested against others. For this record DFT relaxed all but the 64 held atoms of the slab's 158 (Si₁₁₂H₄₆), in a periodic cell of 15.37 by 15.37 Å at 90° (2.36 nm²) that is 27.5 Å high.", "dft": "Plane-wave PAW DFT in our DFT code, with a cutoff of 510 eV (around which the plane waves fade out), the single k-point (0.25, 0.25), Gaussian smearing of 0.02 eV and a dipole correction. Each gas is one molecule in a box, at the same cutoff. Structures were converged on r²SCAN+rVV10's own forces, to 0.03 eV/Å unless a doubt says otherwise, by our optimiser, in which a learned potential only chooses the next point. Each energy is then a single point with a search for lower electronic states, magnetic ones included. The values in HSE06-D3(BJ), rev-vdW-DF2 and RPBE are such single points on r²SCAN+rVV10's structures, and not those methods' own minima or saddles. RPBE has no dispersion term, so can put a state that dispersion binds, as it does a large adsorbed molecule, far too high.", "search": "Paths were searched with the potential PET-MAD (PET-MAD-S 1.6, learned from r²SCAN without spin), with D3(BJ) added. From 2 choices of reacting atoms it relaxed 96 poses with the bonds half made, tried to climb from 3 of them to saddles, and drove the bonds from 10 other starts, and found 11 paths, repeats included. One of the lowest paths was then tried in DFT. Each saddle has a negative curvature in DFT, and was followed down on both sides. A lower path, or another reaction altogether, may exist. Any barrier between the gas and the path's start wasn't searched for in DFT.", "zero_point_terms": "They are harmonic, from the vibrations of 14 atoms at and around the reacting bonds, with all the others held. Each is for r²SCAN+rVV10's own states, and needn't suit a method whose value is between others."}, "known_errors": ["This sort of step missed our check against measurements. Against 3 measured activation energies of hydrides' and HCl's sticking on Si(001) and Ge(001), with zero-point terms added and the lowest of our mechanisms for each, r²SCAN+rVV10 was off by 0.33 eV on average (98% of their mean size), and too low in each. On the same structures the error was 0.26 eV (77%) in HSE06-D3(BJ), 0.21 eV (62%) in rev-vdW-DF2, 0.19 eV (57%) in RPBE. An apparent activation energy of sticking is only a rough measure of the saddle's energy from the gas.", "In 94 random steps of this kind, a second search with two to four times the tries found a path more than 0.1 eV lower, or one with no barrier, in 6, where barriers averaged 1.0 eV. Six slower ones hadn't ended, and neither search can find a mechanism that wasn't among its routes.", "On our structures, mostly of non-metals, VASP's single points repeated 133 of r²SCAN+rVV10's barriers to 0.008 eV on average (1% of their mean size), and 159 reaction energies to 0.012 eV (1%). A finer k-mesh moved such values by under 0.01 eV on average (under 1%), and by 0.17 eV at most.", "Energies are electronic ones, extrapolated to no smearing, with no zero-point, thermal or entropy terms and no spin–orbit coupling. They hold for this slab and coverage, and the slab's size wasn't varied for this case."], "doubts": ["Some of these results are doubtful; see the notes after them."], "reacting_bonds": {"site_and_mechanism": "GeH₃ goes to a surface Si atom and H to the other", "bonds_to_form": ["Ge159–Si15", "H160–Si11"], "bonds_to_break": ["Ge159–H160"]}, "outcome": "One saddle was found on the path.", "values": [{"quantity": "barrier", "definition": "The energy of the saddle less that of the adsorbed complex. The path itself starts 0.09 eV above the latter, and no barrier between those two was calculated. In rev-vdW-DF2 and RPBE, another of the path's saddles or minima gives a larger value, which is the one given.", "eV": {"r²SCAN+rVV10": 0.11, "HSE06-D3(BJ)": 0.16, "rev-vdW-DF2": 0.03, "RPBE": 0.04}, "agreement": "The slab's 3 methods with dispersion span 0.13 eV, or 118% of r²SCAN+rVV10's value.", "zero_point_term_to_add_eV": {"r²SCAN+rVV10": -0.03}}, {"quantity": "saddle's energy from the gas", "definition": "The energy of the saddle less that of the reactants apart. It's negative where the saddle lies below the gas's level.", "eV": {"r²SCAN+rVV10": -0.13, "HSE06-D3(BJ)": -0.21, "rev-vdW-DF2": -0.34, "RPBE": 0.03}, "agreement": "The slab's 3 methods with dispersion agree on the sign, and span 0.21 eV, or 162% of r²SCAN+rVV10's value.", "zero_point_term_to_add_eV": {"r²SCAN+rVV10": -0.02}}, {"quantity": "reverse barrier", "definition": "The energy of the saddle less that of the path's end.", "eV": {"r²SCAN+rVV10": 2.48, "HSE06-D3(BJ)": 2.53, "rev-vdW-DF2": 2.24, "RPBE": 2.21}, "agreement": "The slab's 3 methods with dispersion span 0.29 eV, or 12% of r²SCAN+rVV10's value.", "zero_point_term_to_add_eV": {"r²SCAN+rVV10": -0.07}}, {"quantity": "largest rise", "definition": "Each method's own largest rise from one state to a later one, between the reactants and the products, among the states that it calculated. In r²SCAN+rVV10 it's from the adsorbed complex to the saddle.", "eV": {"r²SCAN+rVV10": 0.11, "HSE06-D3(BJ)": 0.16, "rev-vdW-DF2": 0.03, "RPBE": 0.13}, "agreement": "The slab's 3 methods with dispersion span 0.13 eV, or 118% of r²SCAN+rVV10's value.", "zero_point_term_to_add_eV": {"r²SCAN+rVV10": -0.03}}, {"quantity": "adsorption energy", "definition": "The energy of the adsorbed complex less that of the reactants apart. It's negative where the gas binds, before it reacts. Only places near the reacting sites were searched.", "eV": {"r²SCAN+rVV10": -0.24, "HSE06-D3(BJ)": -0.36, "rev-vdW-DF2": -0.27, "RPBE": 0.13}, "agreement": "The slab's 3 methods with dispersion agree on the sign, and span 0.12 eV, or 50% of r²SCAN+rVV10's value. RPBE, without dispersion, has the opposite sign to r²SCAN+rVV10.", "zero_point_term_to_add_eV": {"r²SCAN+rVV10": 0.02}}, {"quantity": "reaction energy", "definition": "The energy of the path's end less that of the reactants apart. It's negative where the step releases energy. The product is the minimum in which this path ends, and may not be the lowest.", "eV": {"r²SCAN+rVV10": -2.61, "HSE06-D3(BJ)": -2.74, "rev-vdW-DF2": -2.59, "RPBE": -2.18}, "agreement": "The slab's 3 methods with dispersion agree on the sign, and span 0.15 eV, or 6% of r²SCAN+rVV10's value. RPBE, without dispersion, has the same sign as r²SCAN+rVV10.", "zero_point_term_to_add_eV": {"r²SCAN+rVV10": 0.05}}], "rate_constants": {"about": "log₁₀ of rates in s⁻¹ over one saddle at one site, by harmonic transition-state theory. Each takes its method's energies, and r²SCAN+rVV10's quantum vibrations of the atoms that the zero-point terms cover, with those under 50 cm⁻¹ raised to that. The spread is that of the methods with dispersion. It isn't the whole error, since tunnelling, other paths, anharmonic motion and the other atoms' entropy are left out. None is given where a barrier is too low for the theory, or from a molecule that the method binds by under 3kT. They haven't been checked against measurements, and aren't rates of growth or etching.", "tables": [{"of": "From the gas over the saddle. It's for a free site and an ideal gas at 1 Torr, and holds while adsorbed molecules mostly desorb again. None is given where they would mostly fill the site.", "rates": [{"celsius": 400, "log10_per_second": {"r²SCAN+rVV10": 3.5, "HSE06-D3(BJ)": 4.1, "rev-vdW-DF2": null, "RPBE": 2.3}}, {"celsius": 600, "log10_per_second": {"r²SCAN+rVV10": 3.4, "HSE06-D3(BJ)": 3.9, "rev-vdW-DF2": null, "RPBE": 2.5}}, {"celsius": 800, "log10_per_second": {"r²SCAN+rVV10": 3.4, "HSE06-D3(BJ)": 3.8, "rev-vdW-DF2": 4.4, "RPBE": 2.7}, "spread_in_decades": 1.0}, {"celsius": 1000, "log10_per_second": {"r²SCAN+rVV10": 3.5, "HSE06-D3(BJ)": 3.8, "rev-vdW-DF2": 4.3, "RPBE": 2.8}, "spread_in_decades": 0.8}]}, {"of": "From the adsorbed complex over the saddle. The molecule can desorb instead, so this doesn't rank gases by how readily they react. In rev-vdW-DF2 and RPBE another saddle or minimum gives a larger rise, so there the step is probably slower.", "rates": [{"celsius": 400, "log10_per_second": {"r²SCAN+rVV10": 10.8, "HSE06-D3(BJ)": 10.5, "rev-vdW-DF2": null, "RPBE": null}}, {"celsius": 600, "log10_per_second": {"r²SCAN+rVV10": null, "HSE06-D3(BJ)": 10.7, "rev-vdW-DF2": null, "RPBE": null}}, {"celsius": 800, "log10_per_second": {"r²SCAN+rVV10": null, "HSE06-D3(BJ)": 10.8, "rev-vdW-DF2": null, "RPBE": null}}, {"celsius": 1000, "log10_per_second": {"r²SCAN+rVV10": null, "HSE06-D3(BJ)": 10.9, "rev-vdW-DF2": null, "RPBE": null}}]}, {"of": "Backwards from the path's end over the saddle.", "rates": [{"celsius": 400, "log10_per_second": {"r²SCAN+rVV10": -5.6, "HSE06-D3(BJ)": -6.0, "rev-vdW-DF2": -3.8, "RPBE": -3.6}, "spread_in_decades": 2.2}, {"celsius": 600, "log10_per_second": {"r²SCAN+rVV10": -1.4, "HSE06-D3(BJ)": -1.7, "rev-vdW-DF2": -0.1, "RPBE": 0.1}, "spread_in_decades": 1.6}, {"celsius": 800, "log10_per_second": {"r²SCAN+rVV10": 1.2, "HSE06-D3(BJ)": 1.0, "rev-vdW-DF2": 2.3, "RPBE": 2.5}, "spread_in_decades": 1.3}, {"celsius": 1000, "log10_per_second": {"r²SCAN+rVV10": 3.0, "HSE06-D3(BJ)": 2.8, "rev-vdW-DF2": 4.0, "RPBE": 4.1}, "spread_in_decades": 1.2}]}]}, "notes": ["HSE06-D3(BJ)'s values are less sure, since the program warned of the path's start and the saddle (dispersion reference change)."], "states": {"about": "All of these are r²SCAN+rVV10's, unless a key names another method. An atom's number is its place in the cell, and a bonded neighbour is any atom within about 1.3 times the sum of the covalent radii, which at a saddle can be a mere contact. Energies count from the surface before the step, with any arriving gas far away. An imaginary wavenumber is from DFT's curvature along a direction that the optimiser's model gave, so its size is a lower limit. Stiff vibrations are the harmonic ones above 1300 cm⁻¹, of the atoms around the reacting bonds alone. Bader's charges are left out where their basins were doubtful, and on a slab with covalent bonds between like atoms, where their signs can mislead. Löwdin's are on another scale, and are too positive by the electrons that their orbitals miss, as their mean shows. Atoms' moments are Hirshfeld's. A slab's gap and edges are those of the whole thin slab at its k-points, surface states and underside included, so they aren't the material's own. Those points omit Γ, so they can overstate even the slab's gap, and serve only to compare states. Where a molecule has no bound empty level, its LUMO is a state of its box. The dipole is the whole cell's, and is positive where its positive end is on top.", "in_order": [{"state": "the surface before the step", "is": "a minimum", "stiff_vibrations_per_cm": [2157, 2160], "bonded_neighbours_Å": {"Si11": "Si27 2.34, Si23 2.34, Si12 2.40", "Si15": "Si31 2.34, Si27 2.34, Si16 2.40"}, "loewdin_charges_e": {"Si11": 0.03, "Si15": 0.02, "mean of all atoms": 0.04}, "moments_muB": {"cell": 0.0, "Si15": -0.57, "Si11": 0.57}, "gap_eV": {"r²SCAN+rVV10": 1.24, "HSE06-D3(BJ)": 1.55}, "band_edges_from_the_vacuum_eV": {"r²SCAN+rVV10": {"highest_filled": -5.13, "lowest_empty": -3.89}, "HSE06-D3(BJ)": {"highest_filled": -5.3, "lowest_empty": -3.74}}, "dipole_e_Å": 0.19}, {"state": "the arriving gas", "is": "a molecule of GeH₄", "lengths_Å": {"Ge159–H160": 1.52}, "stiff_vibrations_per_cm": [2165, 2175, 2176, 2176], "bonded_neighbours_Å": {"Ge159": "H160 1.52, H163 1.52, H162 1.52, H161 1.52", "H160": "Ge159 1.52"}, "loewdin_charges_e": {"Ge159": 0.39, "H160": -0.04, "mean of all atoms": 0.04}, "homo_lumo_gap_eV": {"r²SCAN+rVV10": 8.5, "HSE06-D3(BJ)": 8.66}}, {"state": "the adsorbed complex", "is": "a minimum off the path, the lowest that was found with the gas whole, which may lie at another site", "energy_eV": -0.24, "lengths_Å": {"Ge159–H160": 1.52, "Ge159–Si11": 3.85, "Ge159–Si15": 3.88}, "stiff_vibrations_per_cm": [2134, 2141, 2153, 2156, 2158, 2161], "bonded_neighbours_Å": {"Si11": "Si27 2.34, Si23 2.34, Si12 2.40", "Si15": "Si27 2.34, Si31 2.34, Si16 2.40", "Ge159": "H163 1.52, H162 1.52, H160 1.52, H161 1.52", "H160": "Ge159 1.52"}, "loewdin_charges_e": {"Si11": 0.02, "Si15": 0.02, "Ge159": 0.36, "H160": -0.05, "mean of all atoms": 0.04}, "moments_muB": {"cell": 0.0, "Si15": -0.52, "Si11": 0.52}, "gap_eV": {"r²SCAN+rVV10": 1.23, "HSE06-D3(BJ)": 1.54}, "dipole_e_Å": 0.22}, {"state": "the path's start", "is": "a minimum", "energy_eV": -0.15, "lengths_Å": {"Ge159–Si15": 4.11, "H160–Si11": 1.8, "Ge159–H160": 1.61}, "stiff_vibrations_per_cm": [1721, 2137, 2151, 2164, 2197, 2217], "bonded_neighbours_Å": {"Si11": "H160 1.80, Si27 2.32, Si23 2.34, Si12 2.40", "Si15": "Si27 2.36, Si31 2.39, Si16 2.44", "Ge159": "H161 1.51, H163 1.51, H162 1.52, H160 1.61", "H160": "Ge159 1.61, Si11 1.80"}, "loewdin_charges_e": {"Si11": 0.22, "Si15": -0.22, "Ge159": 0.49, "H160": -0.09, "mean of all atoms": 0.04}, "gap_eV": {"r²SCAN+rVV10": 0.87, "HSE06-D3(BJ)": 1.19}, "dipole_e_Å": 0.51}, {"state": "the saddle", "is": "a saddle", "energy_eV": -0.13, "lengths_Å": {"Ge159–Si15": 3.51, "H160–Si11": 1.79, "Ge159–H160": 1.66}, "angles_deg": {"H160–Ge159–Si15": 65, "Ge159–H160–Si11": 178}, "imaginary_wavenumber_per_cm": 31, "stiff_vibrations_per_cm": [1445, 2125, 2141, 2153, 2168, 2197], "bonded_neighbours_Å": {"Si11": "H160 1.79, Si27 2.32, Si23 2.35, Si12 2.40", "Si15": "Si27 2.34, Si31 2.39, Si16 2.43", "Ge159": "H163 1.51, H161 1.52, H162 1.53, H160 1.66", "H160": "Ge159 1.66, Si11 1.79"}, "loewdin_charges_e": {"Si11": 0.18, "Si15": -0.16, "Ge159": 0.42, "H160": -0.08, "mean of all atoms": 0.04}, "gap_eV": {"r²SCAN+rVV10": 0.97, "HSE06-D3(BJ)": 1.27}, "dipole_e_Å": 0.37}, {"state": "the path's end", "is": "a minimum", "energy_eV": -2.61, "lengths_Å": {"Ge159–Si15": 2.37, "H160–Si11": 1.49, "Ge159–H160": 4.02}, "stiff_vibrations_per_cm": [2119, 2133, 2135, 2152, 2155, 2162], "bonded_neighbours_Å": {"Si11": "H160 1.49, Si23 2.36, Si27 2.36, Si12 2.41", "Si15": "Si31 2.36, Si27 2.36, Si16 2.41, Ge159 2.37", "Ge159": "H163 1.53, H162 1.53, H161 1.53, Si15 2.37", "H160": "Si11 1.49"}, "loewdin_charges_e": {"Si11": 0.15, "Si15": 0.04, "Ge159": 0.25, "H160": -0.04, "mean of all atoms": 0.04}, "gap_eV": {"r²SCAN+rVV10": 1.97, "HSE06-D3(BJ)": 2.43}, "dipole_e_Å": 0.2}]}, "structures": {"about": "Positions in Å of the reacting groups and the atoms that hold them, with the vacuum along +z. The slab is periodic in its plane, so two bonded atoms may be printed a cell apart. The minima and saddles are r²SCAN+rVV10's.", "the path's start": "Si11 8.47 7.76 14.64; Si12 10.85 7.71 14.94; Si15 8.29 11.52 15.26; Si16 10.72 11.53 15.02; Si23 7.76 5.73 13.74; Si27 7.78 9.78 13.74; Si31 7.81 13.36 13.82; Ge159 7.34 8.42 17.79; H160 7.92 8.06 16.33; H161 6.04 9.17 17.56; H162 7.11 7.04 18.38; H163 8.40 9.20 18.53", "the saddle": "Si11 8.46 7.78 14.73; Si12 10.85 7.71 14.95; Si15 8.33 11.46 15.16; Si16 10.75 11.52 15.00; Si23 7.76 5.74 13.78; Si27 7.79 9.73 13.67; Si31 7.80 13.37 13.83; Ge159 7.53 9.20 17.73; H160 7.99 8.49 16.31; H161 6.18 9.88 17.60; H162 7.37 7.88 18.49; H163 8.61 10.04 18.39", "the path's end": "Si11 8.40 7.69 14.99; Si12 10.81 7.69 14.99; Si15 8.40 11.54 14.99; Si16 10.81 11.53 14.98; Si23 7.80 5.77 13.76; Si27 7.80 9.61 13.77; Si31 7.80 13.45 13.76; Ge159 7.59 11.59 17.21; H160 7.87 7.67 16.38; H161 6.08 11.82 17.23; H162 7.89 10.27 17.92; H163 8.27 12.71 17.99"}, "notes_on_the_results": {"doubts": ["At the saddle none of the step's own bonds is clearly forming or breaking: each is either well beyond a bond's length or little changed by the unstable mode, in which H162 moves most. So it's either a very loose saddle or that of another motion on the way, such as a group's turning. Values that rest on it are this path's, and a better path may lie lower."]}, "run_times": ["relaxations with the learned potential PET-MAD and D3(BJ) (158 atoms): 51 s on 8 vCPUs (AMD EPYC).", "r²SCAN+rVV10 relaxation in our DFT code, with the learned potential PET-MAD choosing the steps, 7 runs (158 to 163 atoms): 43 to 1,573 s each on 16 vCPUs (AMD EPYC, Intel Xeon).", "r²SCAN+rVV10 single point in our DFT code, with a search for lower electronic states, 10 runs (158 to 163 atoms): 144 to 625 s each on 16 vCPUs (AMD EPYC, AMD EPYC 9755).", "search for the step's paths with the learned potential PET-MAD and D3(BJ) (163 atoms): 1,466 s on 16 vCPUs (AMD EPYC).", "r²SCAN+rVV10 relaxation of a molecule in our DFT code, with the learned potential PET-MAD choosing the steps (5 atoms): 18 s on 8 vCPUs (AMD EPYC).", "r²SCAN+rVV10 single point of a molecule in our DFT code, with a search for lower electronic states (5 atoms): 19 s on 8 vCPUs (AMD EPYC).", "r²SCAN+rVV10 search for saddles and their ends in our DFT code, with the learned potential PET-MAD choosing the steps (163 atoms): 2,122 s on 16 vCPUs (Intel Xeon).", "rev-vdW-DF2 single point of a molecule in our DFT code, with a search for lower electronic states (5 atoms): 11 s on 8 vCPUs (AMD EPYC).", "RPBE single point of a molecule in our DFT code, with a search for lower electronic states (5 atoms): 6 s on 8 vCPUs (AMD EPYC).", "HSE06-D3(BJ) single point of a molecule in our DFT code, with a search for lower electronic states (5 atoms): 16 s on 8 vCPUs (AMD EPYC).", "rev-vdW-DF2 single point in our DFT code, with a search for lower electronic states (158 atoms): 150 s on 16 vCPUs (AMD EPYC).", "RPBE single point in our DFT code, with a search for lower electronic states (158 atoms): 111 s on 16 vCPUs (AMD EPYC).", "HSE06-D3(BJ) single point in our DFT code, with a search for lower electronic states (158 atoms): 21 s on one H200.", "rev-vdW-DF2 single points on 4 structures in our DFT code, with a search for lower electronic states (163 atoms): 510 s on 16 vCPUs (AMD EPYC).", "RPBE single points on 4 structures in our DFT code, with a search for lower electronic states (163 atoms): 309 s on 16 vCPUs (AMD EPYC).", "HSE06-D3(BJ) single points on 4 structures in our DFT code, with a search for lower electronic states (163 atoms): 88 s on one H100.", "r²SCAN+rVV10 force constants by finite differences in our DFT code, 5 runs (158 to 163 atoms): 1,371 to 3,118 s each on 16 vCPUs (AMD EPYC, Intel Xeon).", "r²SCAN+rVV10 force constants by finite differences in our DFT code (5 atoms): 53 s on 8 vCPUs (AMD EPYC)."]}